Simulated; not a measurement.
{"formula": "SrCa2MgF8", "space_group": "P2/m", "property": "elastic stiffness", "method": {"name": "r²SCAN, from the stresses under strains of about 1% with the atoms relaxed, at 0 K", "program": "dft", "known_error": "In our tests of r²SCAN on semiconductors and insulators without moments, the bulk modulus was typically 6% from the measured one (167 crystals), and the shear modulus 4%, mostly too high (57)."}, "notes": ["The constants are the independent ones, in Voigt's notation, with x along a and y in the plane of a and b.", "The first three moduli are a polycrystal's, as Hill's means of Reuss's and Voigt's bounds, and they give the sound speeds and the Debye temperature. The hydrostatic bulk modulus is a single crystal's, in the limit of zero pressure. The minimum conductivity is Cahill's estimate of what vibrations alone would carry in the same solid fully disordered, at high temperature, and isn't the crystal's.", "An elastically stable crystal can still have unstable vibrations.", "The remaining notes are on the crystal's structure and ground state.", "The gap of a halide in r²SCAN is typically 25 to 35% too narrow, by our tests."], "values": {"bulk_modulus_GPa": 83.8, "shear_modulus_GPa": 33.9, "young_modulus_GPa": 89.5, "poisson_ratio": 0.32, "elastically_stable": true, "elastic_constants_GPa": {"C11": 107, "C12": 69.7, "C13": 53.4, "C22": 145, "C23": 48.2, "C33": 168, "C44": 23.8, "C55": 24.0, "C66": 53.5, "C15": 7.0, "C25": 4.4, "C35": -6.0, "C46": 4.1}, "density_g_per_cm3": 3.58, "hydrostatic_bulk_modulus_GPa": 82.9, "bulk_modulus_bounds_GPa": [82.9, 84.8], "shear_modulus_bounds_GPa": [30.8, 36.9], "universal_anisotropy_index": 1.0, "bulk_over_shear_modulus": 2.48, "young_moduli_along_x_y_z_GPa": [66.2, 98.7, 136], "linear_compressibilities_along_x_y_z_per_TPa": [5.84, 3.08, 3.16], "longitudinal_sound_speed_km_per_s": 6.0, "transverse_sound_speed_km_per_s": 3.07, "mean_sound_speed_km_per_s": 3.44, "debye_temperature_K": 433, "minimum_lattice_thermal_conductivity_W_per_m_K": 1.2}, "structure": {"cell": {"a": 3.954, "b": 7.514, "c": 5.381, "beta": 94.02}, "sites": [["Sr", "1a", 0, 0, 0], ["Ca", "2l", 0.5, 0.2653, 0.5], ["Mg", "1b", 0, 0.5, 0], ["F", "2m", 0.4894, 0, 0.7348], ["F", "2n", 0.4453, 0.5, 0.2298], ["F", "4o", 0.0318, 0.2783, 0.7549]], "relaxed_in": "r²SCAN", "starting_structure": "a calculated one from the Alexandria database"}, "ground_state": {"method": "r²SCAN", "program": "dft", "energy_above_hull_meV_per_atom": 81, "magnetic_order": "none"}, "run_times": {"this_property": ["r²SCAN relaxation in a fixed cell for the elastic constants, 9 runs (12 atoms, 120 k-points): from 5 s (3 steps) to 17 s (4 steps) on 16 vCPUs, summing to 88 s."]}}